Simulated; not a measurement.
{"formula": "BaSi", "space_group": "Pnma", "property": "plasma frequency and Fermi velocity", "method": {"name": "r²SCAN", "program": "The DFT code and BoltzTraP2 26.3.1", "known_error": "In our tests on 28 metals, its plasma frequencies missed the measured ones by 13% in the median and were mostly too high, most of all in the magnets Fe and FeSn, at 1.7 and 2.6 times the measured."}, "notes": ["BoltzTraP2 interpolated the bands from 144 irreducible k-points. The sums over the Fermi surface are at 300 K, without spin–orbit coupling. The plasma frequency is Drude's, unscreened. All electrons are taken to have one mean free path λ, which isn't calculated. Correlations that make electrons heavier are left out."], "values": {"plasma_frequency_eV": 1.54, "rms_fermi_velocity_1e5_m_per_s": 3.98, "resistivity_times_mean_free_path_1e-16_ohm_m2": 87.0, "lowest_plasma_frequency_eV": 1.08, "highest_plasma_frequency_eV": 2.07, "resistivity_times_mean_free_path_along_best_axis_1e-16_ohm_m2": 55.3, "resistivity_times_mean_free_path_along_worst_axis_1e-16_ohm_m2": 138}, "structure": {"cell": {"a": 9.401, "b": 4.135, "c": 6.438}, "sites": [["Ba", "4c", 0.1806, 0.25, 0.1008], ["Si", "4c", 0.0251, 0.25, 0.6017]], "relaxed_in": "r²SCAN", "starting_structure": "a calculated one from the Alexandria database"}, "ground_state": {"method": "r²SCAN", "program": "dft", "energy_above_hull_meV_per_atom": 11, "magnetic_order": "none"}, "notes_on_the_results": {"notes": ["The plasma frequency is 2.07 eV along b, 1.28 along a and 1.08 along c, with a root mean square of 1.54. On their own k-mesh, these sums have 0.18 states per eV and atom at the Fermi level.", "The resistivity times λ is 55.3 × 10⁻¹⁶ Ω m² along b, 109 along a and 138 along c, with a harmonic mean of 87.0.", "The remaining notes are on the crystal's structure and ground state.", "The crystal lies 11 meV per atom above another structure of this formula, a measured one (COD 2311051) in space group Cmcm."]}, "run_times": {"this_property": ["r²SCAN single point with band energies (8 atoms, 168 k-points, bands at 65 k-points): 14 s on 4 vCPUs (AMD EPYC).", "r²SCAN single point with band energies, 2 runs (8 atoms, 168 k-points): 5 s (bands at 144 k-points) and 9 s (bands at 320 k-points) on 16 vCPUs (AMD EPYC).", "BoltzTraP2, band interpolation and Boltzmann transport, 2 runs (8 atoms): 3 s (4 bands, 65 irreducible k-points) and 3 s (6 bands, 144 irreducible k-points) on 4 vCPUs (AMD EPYC).", "Together these used 5.1 vCPU-minutes."]}}